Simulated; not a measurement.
{"formula": "FrEuW2O8", "space_group": "C2/c", "property": "band gap", "method": {"name": "HSE06, without phonons or spin–orbit coupling", "program": "dft", "known_error": "We have no test on trivalent europium, whose empty 4f level may set the gap, and in our tests on three chalcogenides of divalent europium, whose gaps start from 4f levels, HSE06 was 1 to 1.5 eV narrower than the measured gap."}, "notes": ["Spin–orbit coupling, which is left out, splits a partly filled f shell, and may change this gap markedly.", "The remaining notes are on the crystal's structure and ground state.", "Nearly all the compounds of Fr from which the hull is built are copies of like elements' compounds, so a missing competing phase is likelier than usual.", "r²SCAN puts Eu's filled 4f levels too high, which narrows the gap of a compound of divalent Eu or closes it, and its volume can be 5% too small. It also binds trivalent Eu too weakly, by about 0.6 eV for each Eu atom beyond its usual error, in our test against measurement.", "r²SCAN+U can choose the wrong magnetic order, or give one to a crystal that really has none."], "caution": "The crystal's structure or ground state is in some doubt; see the notes after the results.", "structure": {"cell": {"a": 10.834, "b": 10.807, "c": 7.665, "beta": 130.03}, "sites": [["Fr", "4e", 0, 0.1959, 0.25], ["Eu", "4e", 0, 0.7729, 0.25], ["W", "8f", 0.1905, 0.4964, 0.7245], ["O", "8f", 0.0232, 0.3952, 0.9704], ["O", "8f", 0.1383, 0.0776, 0.7068], ["O", "8f", 0.183, 0.436, 0.4289], ["O", "8f", 0.2288, 0.1549, 0.1372]], "relaxed_in": "r²SCAN+U (U = 3 eV on W)", "starting_structure": "a guess, made by putting other elements into another crystal's structure, with its cell estimated from like compounds, by learned potentials and a fit to DFT's volumes"}, "values": {"band_gap_eV": 2.68, "gap_type": "direct", "valence_top_at": "Γ", "conduction_bottom_at": "Γ", "least_direct_gap_eV": 2.68, "band_gap_with_spin_orbit_eV": null, "sizes_of_the_largest_moments_within_atomic_spheres_μB": {"Eu": 5.91}}, "ground_state": {"method": "r²SCAN+U", "program": "dft", "energy_above_hull_meV_per_atom": 18, "band_gap_eV": 0.28, "band_gap_with_spin_orbit_eV": 0.28, "magnetic_order": "ferromagnetic", "kind_of_order_is_decided_in_this_method": false}, "notes_on_the_results": {"notes": ["Both edges belong to the majority spin.", "HSE06 with spin–orbit coupling isn't set up here for magnets. The change that the coupling makes in r²SCAN+U would leave a gap of 2.68 eV, but what it does to this partly filled shell there needn't hold in HSE06.", "The remaining notes are on the crystal's structure and ground state.", "Its Eu has a moment of about 6 μB, which marks it as trivalent, or nearly so. The real trivalent ion has no moment in its ground state, since its orbital moment, which is left out here, cancels its spin. r²SCAN+U also puts its one empty majority-spin 4f level at or just above the Fermi level, which closes any real gap or makes it far too narrow.", "The magnetic order is undecided, since the lowest states are too close to rank with confidence."]}, "run_times": {"this_property": ["HSE06 single point with band energies, 2 runs (24 atoms, 16 k-points, spin-polarised): 61 s (bands at 3 k-points) and 79 s (bands at 5 k-points) on 32 vCPUs (Intel Xeon)."]}}